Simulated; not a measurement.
{"fragment": "H", "formula": "H", "covered_by": "CO*, 12 in the cell, or 8.9 a nm²", "face": "Ru(10-15)", "about": "Part of a network of reactions for the thermal atomic layer deposition of Ru on itself. The slab was cut from the crystal at rev-vdW-DF2's lattice (a = 2.711, c = 4.276 Å), and is 7.2 Å thick, with its lowest 50% of atoms held. It has narrow (0001) terraces, between steps of both close-packed sorts. In rev-vdW-DF2's tests of this slab with Cl, CO and an adatom, a finer k-mesh than the energies' moved an energy of adsorption by up to 0.01 eV (0.6%), a wider cell (where the site was the same) by 0.01 eV (0.6%), and more held layers by 0.13 eV (7.0%), where the percentages are of those energies' mean size.", "method": "Plane-wave PAW DFT in our DFT code. rev-vdW-DF2 made the structures and vibrations, from starts that learned potentials proposed, and r²SCAN+rVV10, optB88-vdW and RPBE are single points on those structures. optB88-vdW is close kin to rev-vdW-DF2, so their agreement shows little. RPBE has no dispersion, so it binds large fragments too weakly, to the slab and to each other. A star marks what is adsorbed. Energies are electronic, with no zero-point energy unless they say so. PET-MAD ran with D3 dispersion. The slab is Ru80, with its lowest 40 atoms held, in a cell of 1.35 nm² by 22.5 Å, with a dipole correction. Its k-mesh is 2×2 shifted for structures and 3×3 for energies, which are extrapolated from a Gaussian smearing of 0.2 eV. Each energy had a search for lower electronic states. rev-vdW-DF2's also tested for a magnet, and the other methods have spin only where it found one. In a bond or a structure the slab's atoms are marked (s) and the layer's (l), and z is from the slab's highest atom under the layer alone. Atoms count as bonded within 1.22 times the sum of their covalent radii plus 0.1 Å, and hollows of different stacking aren't told apart. Wavenumbers are with the slab held still, so by the reduced mass the stretch of a bond to one of its atoms is too low, by up to about half where that atom is much the lighter. The layer is held still too, so the stretch of a heavy atom's bond to one of its light atoms can be several times too low. The layer's copies are spectators, and whatever the equation names is added to them. Every structure has that same count, which stay whole on the slab but are arranged anew, and its energy is taken against the layer alone, as its own search arranged it, which needn't be the lowest way. What is added can squeeze the spectators into the rest of a small cell, which can cost more than on a wide face at this coverage. Only a metal atom that is added, bare or in a complex, may bond to spectators, and not if one of its ligands is their like. Any other bond to one counts as another species, and so as another step. Whether such a layer would form, or last at a process's temperature, isn't tested here.", "the_layer_alone_in_rev-vdW-DF2": {"copies_by_their_bonds": {"C to 2 Ru": 8, "C to 1 Ru": 4}}, "known_errors": ["Against 9 binding energies of H, O and small molecules on Ru, Rh and Ir, derived from measurements, the mean absolute error was 0.33 eV (29% of the mean size) in rev-vdW-DF2, 0.49 (43%) in r²SCAN+rVV10, 0.33 (29%) in optB88-vdW and 0.29 (25%) in RPBE. In rev-vdW-DF2, all of them were too strong. RPBE's error is mostly that of NH₃ and two alkanes, which it binds too weakly or not at all. In rev-vdW-DF2, 7 differences between them of over 0.2 eV (0.61 on average) were 25% off, and 100% had the right sign. So rev-vdW-DF2 missed our pass mark (0.2 eV and 25%, with differences under 50% off and 85% right in sign). Trends between faces are barely tested. No measured case had a halogen, a precursor or a large ligand, or was on Mo or a compound.", "That check is of clean faces. Among spectators only two values were checked, water's binding among O on Ru and CO's barrier to burning among O on Rh (with 0.44 of a layer, against the measured 0.5), and the mean absolute error was 0.18 eV (20% of the mean size) in rev-vdW-DF2, 0.33 (37%) in r²SCAN+rVV10, 0.18 (21%) in optB88-vdW and 0.27 (30%) in RPBE. These are too few for a pass.", "A lower arrangement may exist. A fragment that is no step's reactant has seldom had such a start.", "Of 161 random states and tops on covered faces, a search twice as long from another seed found one lower by over 0.1 eV for 29 (18%), by 1.12 eV at most, and only a higher one for 25. It found one for 1 of the 2 that had none.", "In 14 random cases with no spin in the narrower cells, VASP's r²SCAN+rVV10 gave the saddles' heights over their two ends within 0.008 eV of this program's on average (1.0% of their mean size), and 0.04 eV at worst."], "search": "The learned potential PET-MAD relaxed 64 starts, and then 32 changes to the lowest. Some were set aside, as it bonded to a spectator (8 starts). Another learned potential relaxed the lowest again. DFT relaxed 5 of the proposed structures.", "reaction": "0.5 H2(g) → H*", "its_energy_eV": {"covered": {"rev-vdW-DF2": -0.38, "r²SCAN+rVV10": -0.45, "optB88-vdW": -0.31, "RPBE": -0.22, "range": "0.23 eV, 68% of their mean size (0.14 eV without RPBE)", "signs": "agree"}, "clean": {"rev-vdW-DF2": -0.64, "r²SCAN+rVV10": -0.76, "optB88-vdW": -0.61, "RPBE": -0.53}}, "rise_from_the_clean_face_eV": {"rev-vdW-DF2": 0.26, "r²SCAN+rVV10": 0.31, "optB88-vdW": 0.3, "RPBE": 0.31, "range": "0.05 eV, 17% of their mean size (0.05 eV without RPBE)", "signs": "agree"}, "in_rev-vdW-DF2": {"bonded": "H to 3 Ru", "bonded_on_the_clean_face": "H to 2 Ru", "bonds_to_the_slab_Å": {"H1–Ru(s)": [1.84, 1.88, 1.88]}, "bader_charge_e": -0.21, "work_function_eV": {"the_layer_alone": 6.73, "with_it": 6.74}, "wavenumbers_cm-1": "772 870 1164", "to_the_nearest_spectators_Å": ["H1–C(l) 2.49", "H1–C(l) 3.26", "H1–C(l) 3.28"], "structure_Å": "H1 0.00 0.00 -0.42; Ru(s) 0.61 -1.32 -1.61; Ru(s) 0.31 1.42 -1.61; Ru(s) -1.79 -0.19 -0.82; C(l) 1.85 0.19 1.24; C(l) -0.81 -2.81 1.02; C(l) -1.41 2.59 1.02"}, "run_times": ["a search for a fragment's layers with the learned potential PET-MAD (136 atoms): 5,752 s on 16 vCPUs (AMD EPYC).", "anneals by molecular dynamics, and relaxations with a learned potential, and not DFT (104 atoms): 30 s on one shared H100.", "relaxations with a learned potential, and not DFT, 2 runs (104 to 105 atoms): 2 to 5 s each on one shared H100.", "rev-vdW-DF2 relaxation of a slab in our DFT code, 10 runs (104 to 105 atoms): 305 to 638 s each on 16 vCPUs (AMD EPYC, Intel Xeon).", "rev-vdW-DF2 single point on a slab in our DFT code, with a search for lower electronic states, 5 runs (104 to 105 atoms): 49 to 694 s each on 16 vCPUs (AMD EPYC, Intel Xeon).", "a search for a fragment's poses with the learned potential PET-MAD (81 atoms): 66 s on 16 vCPUs (AMD EPYC).", "a search for a fragment's poses among spectators with the learned potential PET-MAD (105 atoms): 398 s on 16 vCPUs (Intel Xeon).", "r²SCAN+rVV10 single point on a slab in our DFT code, with a search for lower electronic states, 2 runs (104 to 105 atoms): 195 to 212 s each on 16 vCPUs (AMD EPYC, Intel Xeon).", "optB88-vdW single point on a slab in our DFT code, with a search for lower electronic states, 2 runs (104 to 105 atoms): 83 to 87 s each on 16 vCPUs (AMD EPYC, Intel Xeon).", "RPBE single point on a slab in our DFT code, with a search for lower electronic states, 2 runs (104 to 105 atoms): 56 to 60 s each on 16 vCPUs (AMD EPYC).", "rev-vdW-DF2 force constants of an adsorbate by finite differences in our DFT code (105 atoms): 109 s on 16 vCPUs (AMD EPYC)."]}